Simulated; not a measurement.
{"material": "amorphous SiO₂/largely crystalline HfO₂ with an oxide layer of Ta, at 10.9×10¹⁴ cations/cm²", "family": "thinner and thicker dipole layers between amorphous silica and largely crystalline hafnia", "design": {"dopant": "Ta", "codopant": null, "share": 50, "cations": 12}, "added_cations_1e14_per_cm2": {"Ta": 10.88}, "method": "Learned potentials made this structure. NEP89 quenched the two films, and PET-MAD relaxed them, and then, with every mass set to 25 u, melted the middle of the stack at 5000 K, held it at 3200 K for 4.5 ps, cooled it to 1400 K in 9 ps and then to 100 K, and relaxed it. r²SCAN at 500 eV (PAW, Γ point, dipole correction) then relaxed it for up to 12 steps, towards 0.12 eV/Å. Atoms tagged 0 stayed where the potentials put them, and those tagged 2 moved as one body. The undoped stacks' and crystalline oxides' values were calculated beforehand in the DFT code, with the same PAW files. A threshold shift is the vacuum step of a blank, which is the same stack with a layer of HfO₂, less this stack's. The blank's layer has as many cations as this one. What HSE06 adds to the blank is taken from a blank with eight. No cell was tested for whether bonds still join the silica to the hafnia.", "check_against_measurements": "At this dose the method failed its check. With La, Al and Y, mean shifts from the blank were 0.37 V off, where predicting no shift gives 0.29, though the three came out in the measured order. From the stack with no layer, which wasn't the check's zero, they were 0.20 V off. The measured values were interpolated or scaled from other doses, and the other elements and quantities are unchecked at this one. Measured with Ta alone, in other stacks: about +0.1 V from a cap of unknown dose (Sato et al., VLSI Symposium 2008).", "limits": "There is no silicon channel, gate metal or fixed charge, and the layer was put at the interface by hand. The potentials have no explicit long-range electrostatics. PET-MAD's energies favour large dipoles more than r²SCAN's do, so it probably exaggerates differences between layers. The slab's free faces can set its gap. The melt's height is fixed by an assumed volume for each oxide, which the added thickness mostly repeats.", "note": "This is one small glass. Its step scatters from glass to glass by 0.6 to 1.2 V, depending on the layer, so only the mean of many is a prediction. A state's shares are as the DFT code divides it among the atoms, and another division would give other shares.", "zero_of_the_shifts": "The blank only adds HfO₂ to HfO₂, which should shift nothing, yet its vacuum step lies 0.41 ± 0.05 V from that of the stack with no layer, for an unknown cause. So the zero of these shifts is unsure by about that much, and those from the blank were mostly more negative than the measured ones. This layer's mean shift is negative from the blank and positive from the stack with no layer, so the calculation doesn't show which way it moves a threshold.", "threshold_shift_of_all_cells_V": {"mean": -0.365, "standard_error": 0.061, "cells": 128, "mean_from_the_stack_with_no_layer": 0.045}, "r2SCAN": {"vacuum_step_hafnia_less_silica_eV": -0.11, "slab_gap_eV": 2.852, "highest_filled_state_shares": {"O": 0.95, "Si": 0.0, "Hf": 0.05, "Ta": 0.01}, "lowest_empty_state_shares": {"O": 0.35, "Si": 0.01, "Hf": 0.04, "Ta": 0.61}, "threshold_shift_V": -1.44, "largest_force_left_eV_per_angstrom": 0.085, "dopants": {"Ta": {"effective_coordination_number": 5.02, "oxygen_bond_angstrom": 1.934, "share_of_its_oxygens_on_Si": 0.09, "share_of_its_oxygens_on_Hf": 0.62}}, "Si_O_Si_bridges": 46, "oxygens_on_one_Si": 4, "O_O_bonds": 0}, "structure_from_the_learned_potentials": {"cell_angstrom": [10.5, 10.5, 31.0], "elements": "O Si Si O O O Si O O O O Si O Si Si O Si Si O O O Si Si O O O O O O O O O Si O O O Si Si O O O Si O O O O Si O Si O Si O O O O Si O O Si Si O O Si Si O O Si O Si O O O Hf O O Hf O O Hf O O O Hf Hf Hf O O Hf O O Hf O O Hf O O O Hf O O O O O O Hf Hf O O O O O O O O O O O Hf Hf O O O O O O Hf Hf O O Hf O O Hf Hf Hf O O O O Hf O Hf Hf Hf O O Ta Ta Ta Ta O O O O Ta O O Ta O O Ta O O O O O O O O Ta O O O O O Ta Ta Ta O O O Ta O O O O", "tags": "110111100111101011111011101101111001010000000011000001100111110010010000122122112221122122111222111111122111211212221221112122122211222221111221111111111111111111111111111111111111111111", "positions_angstrom": [[1.609, 2.586, 9.279], [1.799, 8.014, 9.138], [0.545, 3.571, 8.63], [0.774, 2.581, 11.806], [10.076, 4.233, 9.797], [9.692, 0.757, 12.85], [4.81, 2.704, 11.344], [4.433, 6.752, 5.043], [5.133, 9.379, 5.539], [9.968, 1.02, 10.179], [4.862, 5.476, 9.289], [8.388, 6.869, 11.039], [8.295, 9.616, 10.324], [8.955, 9.348, 6.68], [5.005, 10.441, 12.817], [5.259, 4.156, 5.099], [0.501, 7.849, 11.761], [6.866, 9.225, 10.993], [1.323, 6.763, 12.668], [5.749, 9.97, 10.082], [8.403, 5.359, 11.597], [8.358, 6.497, 7.933], [2.571, 9.775, 11.301], [5.526, 3.938, 12.155], [3.302, 3.245, 11.132], [4.256, 7.725, 7.481], [8.791, 6.7, 9.473], [9.414, 7.7, 12.006], [6.817, 6.023, 7.857], [4.911, 1.459, 12.362], [6.937, 7.61, 11.102], [6.467, 9.758, 12.485], [5.946, 0.798, 9.136], [9.848, 2.943, 7.656], [9.446, 10.3, 7.894], [3.815, 9.504, 12.28], [4.066, 5.213, 5.477], [2.026, 2.335, 10.813], [5.896, 3.523, 7.51], [5.955, 1.586, 5.584], [10.474, 4.151, 5.366], [6.244, 3.152, 5.964], [1.408, 8.662, 7.717], [2.59, 8.597, 5.476], [10.284, 9.016, 5.754], [8.441, 7.936, 7.254], [8.601, 4.133, 10.548], [8.624, 2.801, 11.486], [6.064, 0.06, 6.198], [7.864, 3.404, 5.777], [1.165, 8.214, 6.184], [2.559, 4.74, 5.03], [1.379, 4.453, 7.533], [5.274, 2.088, 9.888], [2.501, 0.819, 10.964], [1.242, 4.994, 5.981], [0.971, 6.608, 6.012], [2.492, 6.561, 9.021], [9.872, 1.778, 11.624], [8.833, 0.282, 9.305], [7.52, 1.18, 8.997], [7.286, 4.153, 9.588], [9.262, 3.897, 6.441], [3.867, 6.323, 8.27], [2.807, 9.006, 9.909], [5.434, 0.229, 7.697], [4.122, 8.143, 5.882], [0.597, 7.694, 10.153], [6.134, 4.733, 8.571], [9.126, 5.378, 7.083], [7.634, 10.082, 6.04], [3.843, 5.244, 7.076], [2.321, 6.179, 17.889], [5.537, 7.68, 24.154], [5.536, 10.404, 23.96], [4.812, 3.506, 17.105], [9.037, 7.68, 24.152], [7.289, 5.194, 25.915], [9.304, 4.824, 18.631], [7.184, 6.496, 22.358], [9.039, 10.403, 23.961], [0.286, 2.753, 25.965], [9.037, 3.901, 25.542], [9.019, 5.716, 21.681], [7.095, 2.384, 20.758], [3.786, 5.194, 25.915], [9.035, 2.429, 24.152], [1.877, 8.985, 16.077], [3.786, 8.002, 25.967], [7.286, 2.752, 25.97], [9.34, 9.557, 22.029], [8.201, 0.809, 19.241], [3.716, 2.641, 18.704], [9.038, 9.15, 25.544], [0.287, 8.002, 25.967], [0.288, 10.445, 25.918], [1.919, 6.897, 15.833], [1.824, 5.177, 21.642], [7.554, 4.06, 21.752], [0.33, 9.428, 14.806], [2.628, 3.39, 21.489], [10.373, 9.988, 20.292], [8.698, 6.048, 17.004], [0.286, 5.195, 25.915], [2.037, 3.9, 25.542], [7.254, 7.748, 20.007], [0.138, 2.035, 15.047], [3.752, 1.009, 22.274], [7.287, 10.443, 25.917], [10.387, 4.75, 20.381], [5.483, 1.104, 20.353], [9.038, 5.154, 23.958], [0.488, 1.244, 18.293], [2.038, 10.403, 23.96], [5.537, 5.154, 23.959], [5.537, 2.429, 24.155], [7.228, 1.166, 22.307], [5.537, 3.901, 25.542], [7.286, 6.565, 24.442], [8.067, 5.894, 19.726], [3.664, 5.135, 17.145], [0.491, 8.821, 22.602], [2.037, 2.428, 24.152], [9.077, 7.665, 21.098], [3.787, 2.753, 25.968], [3.786, 1.314, 24.443], [5.734, 5.196, 21.844], [7.287, 8.002, 25.969], [2.036, 5.154, 23.959], [2.037, 9.15, 25.543], [3.939, 8.708, 16.218], [4.107, 8.821, 22.119], [0.286, 6.564, 24.441], [5.538, 9.15, 25.544], [0.285, 1.314, 24.442], [2.036, 7.68, 24.151], [3.787, 10.444, 25.918], [0.246, 0.901, 22.343], [5.285, 8.929, 19.882], [1.772, 10.169, 21.856], [8.477, 8.719, 18.661], [7.286, 1.314, 24.444], [3.786, 6.565, 24.441], [5.583, 10.172, 21.809], [4.04, 6.453, 14.026], [1.22, 9.275, 12.059], [6.977, 6.31, 16.472], [2.338, 1.278, 18.009], [2.208, 5.923, 14.115], [3.748, 7.647, 20.629], [0.694, 4.921, 17.679], [5.294, 3.498, 20.802], [4.961, 10.39, 14.421], [9.137, 0.448, 16.738], [4.975, 4.703, 13.847], [2.981, 4.311, 13.625], [6.344, 10.006, 17.025], [9.866, 9.929, 18.539], [3.509, 7.708, 18.532], [2.165, 0.383, 16.344], [3.759, 2.155, 20.676], [8.113, 3.259, 19.139], [6.292, 4.768, 17.314], [2.184, 8.62, 20.536], [7.85, 0.295, 14.611], [6.238, 7.473, 17.805], [0.328, 6.186, 22.42], [6.453, 5.473, 14.719], [2.26, 2.858, 16.727], [9.766, 0.435, 14.734], [3.851, 0.049, 18.189], [5.494, 6.498, 20.363], [2.39, 0.938, 20.073], [9.309, 3.304, 16.971], [4.868, 3.358, 15.128], [4.818, 8.999, 17.862], [0.608, 3.536, 16.194], [8.119, 1.875, 17.714], [2.474, 5.978, 19.93], [7.033, 7.938, 15.206], [7.258, 9.175, 21.538], [6.51, 9.689, 15.242], [0.742, 8.853, 17.696], [3.679, 6.169, 22.167], [0.749, 4.772, 14.863], [6.383, 2.101, 17.247]]}, "structure_after_r2SCAN": {"cell_angstrom": [10.5, 10.5, 31.0], "elements": "O Si Si O O O Si O O O O Si O Si Si O Si Si O O O Si Si O O O O O O O O O Si O O O Si Si O O O Si O O O O Si O Si O Si O O O O Si O O Si Si O O Si Si O O Si O Si O O O Hf O O Hf O O Hf O O O Hf Hf Hf O O Hf O O Hf O O Hf O O O Hf O O O O O O Hf Hf O O O O O O O O O O O Hf Hf O O O O O O Hf Hf O O Hf O O Hf Hf Hf O O O O Hf O Hf Hf Hf O O Ta Ta Ta Ta O O O O Ta O O Ta O O Ta O O O O O O O O Ta O O O O O Ta Ta Ta O O O Ta O O O O", "tags": "110111100111101011111011101101111001010000000011000001100111110010010000122122112221122122111222111111122111211212221221112122122211222221111221111111111111111111111111111111111111111111", "positions_angstrom": [[1.601, 2.587, 9.294], [1.806, 8.018, 9.147], [0.545, 3.571, 8.63], [0.757, 2.562, 11.822], [10.069, 4.225, 9.791], [9.666, 0.748, 12.911], [4.808, 2.683, 11.347], [4.433, 6.752, 5.043], [5.133, 9.379, 5.539], [9.96, 0.976, 10.22], [4.862, 5.478, 9.284], [8.409, 6.848, 11.04], [8.296, 9.558, 10.285], [8.955, 9.348, 6.68], [5.062, 10.437, 12.846], [5.259, 4.156, 5.099], [0.543, 7.786, 11.786], [6.868, 9.188, 10.969], [1.366, 6.693, 12.684], [5.752, 9.923, 10.048], [8.414, 5.336, 11.589], [8.358, 6.497, 7.933], [2.592, 9.755, 11.336], [5.546, 3.902, 12.151], [3.294, 3.217, 11.152], [4.256, 7.725, 7.481], [8.804, 6.691, 9.466], [9.449, 7.655, 12.014], [6.817, 6.023, 7.857], [4.922, 1.438, 12.349], [6.95, 7.574, 11.101], [6.497, 9.756, 12.439], [5.943, 0.775, 9.146], [9.848, 2.943, 7.656], [9.446, 10.3, 7.894], [3.845, 9.513, 12.312], [4.066, 5.213, 5.477], [2.01, 2.313, 10.834], [5.896, 3.523, 7.51], [5.955, 1.586, 5.584], [10.474, 4.151, 5.366], [6.244, 3.152, 5.964], [1.408, 8.662, 7.717], [2.59, 8.597, 5.476], [10.284, 9.016, 5.754], [8.441, 7.936, 7.254], [8.599, 4.106, 10.549], [8.615, 2.771, 11.477], [6.064, 0.06, 6.198], [7.864, 3.404, 5.777], [1.165, 8.214, 6.184], [2.559, 4.74, 5.03], [1.379, 4.453, 7.533], [5.261, 2.066, 9.883], [2.468, 0.793, 10.976], [1.242, 4.994, 5.981], [0.971, 6.608, 6.012], [2.489, 6.562, 9.004], [9.857, 1.743, 11.67], [8.836, 0.257, 9.318], [7.52, 1.157, 9.016], [7.283, 4.143, 9.583], [9.262, 3.897, 6.441], [3.867, 6.323, 8.27], [2.82, 8.995, 9.929], [5.434, 0.229, 7.697], [4.122, 8.143, 5.882], [0.619, 7.667, 10.168], [6.134, 4.733, 8.571], [9.126, 5.378, 7.083], [7.634, 10.082, 6.04], [3.843, 5.244, 7.076], [2.449, 6.093, 17.953], [5.72, 7.532, 24.237], [5.719, 10.256, 24.043], [4.904, 3.37, 17.136], [9.219, 7.532, 24.235], [7.471, 5.046, 25.998], [9.458, 4.662, 18.731], [7.361, 6.366, 22.426], [9.222, 10.255, 24.044], [0.469, 2.605, 26.048], [9.219, 3.753, 25.625], [9.204, 5.562, 21.776], [7.243, 2.288, 20.87], [3.968, 5.046, 25.998], [9.218, 2.281, 24.235], [2.138, 8.97, 16.108], [3.969, 7.854, 26.05], [7.469, 2.604, 26.053], [9.55, 9.397, 22.126], [8.41, 0.607, 19.252], [3.875, 2.495, 18.765], [9.221, 9.002, 25.627], [0.47, 7.854, 26.05], [0.47, 10.297, 26.0], [2.138, 6.868, 15.855], [2.002, 5.05, 21.706], [7.708, 3.937, 21.855], [0.555, 9.416, 14.864], [2.814, 3.276, 21.572], [10.549, 9.799, 20.344], [8.794, 5.873, 17.071], [0.468, 5.047, 25.998], [2.22, 3.752, 25.624], [7.455, 7.589, 20.108], [0.17, 1.945, 15.111], [3.94, 0.882, 22.35], [7.469, 10.295, 26.0], [10.562, 4.589, 20.455], [5.659, 0.98, 20.431], [9.221, 5.006, 24.04], [0.635, 1.105, 18.35], [2.22, 10.255, 24.043], [5.72, 5.006, 24.042], [5.72, 2.281, 24.238], [7.394, 1.031, 22.383], [5.72, 3.753, 25.625], [7.469, 6.417, 24.524], [8.228, 5.725, 19.824], [3.734, 4.998, 17.18], [0.713, 8.653, 22.641], [2.22, 2.28, 24.235], [9.264, 7.503, 21.183], [3.97, 2.605, 26.051], [3.969, 1.166, 24.526], [5.891, 5.086, 21.932], [7.47, 7.854, 26.052], [2.219, 5.006, 24.042], [2.22, 9.002, 25.626], [4.332, 8.685, 16.23], [4.249, 8.702, 22.194], [0.469, 6.416, 24.524], [5.72, 9.002, 25.627], [0.468, 1.166, 24.525], [2.219, 7.532, 24.234], [3.969, 10.296, 26.001], [0.428, 0.723, 22.403], [5.48, 8.824, 19.993], [1.976, 10.017, 21.932], [8.714, 8.51, 18.728], [7.469, 1.166, 24.526], [3.969, 6.417, 24.524], [5.778, 10.042, 21.897], [4.131, 6.352, 14.009], [1.252, 9.218, 12.083], [7.07, 6.159, 16.587], [2.472, 1.171, 18.089], [2.276, 5.865, 14.155], [3.915, 7.523, 20.701], [0.811, 4.851, 17.723], [5.45, 3.376, 20.914], [5.054, 10.429, 14.437], [9.282, 0.354, 16.764], [5.043, 4.593, 13.904], [3.039, 4.214, 13.756], [6.537, 9.895, 17.156], [10.023, 9.794, 18.612], [3.73, 7.568, 18.545], [2.461, 0.346, 16.369], [3.929, 2.02, 20.76], [8.273, 3.073, 19.239], [6.343, 4.649, 17.441], [2.382, 8.526, 20.53], [7.956, -0.185, 14.706], [6.441, 7.347, 17.953], [0.51, 6.031, 22.501], [6.52, 5.288, 14.82], [2.329, 2.77, 16.824], [9.829, 0.297, 14.794], [3.922, -0.14, 18.319], [5.655, 6.382, 20.446], [2.523, 0.854, 20.161], [9.447, 3.17, 17.076], [4.94, 3.215, 15.167], [5.033, 8.913, 18.024], [0.7, 3.441, 16.235], [8.247, 1.729, 17.774], [2.632, 5.881, 19.986], [6.96, 7.726, 15.296], [7.451, 9.039, 21.623], [6.425, 9.469, 15.374], [0.981, 8.814, 17.694], [3.84, 6.053, 22.232], [0.826, 4.741, 14.942], [6.51, 2.001, 17.3]]}, "run_times": ["melt and quench of 2 cells with the learned potential PET-MAD, 64 runs (186 atoms): 2,757 to 5,511 s each on 4 vCPUs (AMD EPYC, Intel Xeon).", "r²SCAN relaxation, 128 runs (186 atoms): 140 to 1,916 s each on 16 vCPUs (AMD EPYC, Intel Xeon).", "HSE06 single point, 4 runs (186 atoms): 699 to 1,373 s each on 16 vCPUs (AMD EPYC, Intel Xeon)."]}